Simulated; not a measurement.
{"formula": "HfMnAl2", "space_group": "Cmcm", "property": "relaxed structure and formation energy", "method": {"name": "r²SCAN", "program": "dft", "known_error": "On magnetic metals in our tests, it missed measured formation enthalpies by 0.08 eV per atom and volumes by 2% on average. Its competing phases and elements may have used any of our builds. Put on one zero, their energies agreed within 0.13 meV per atom in nine of ten, but about one magnetic run in fifty ended in another state."}, "notes": ["A learned potential took the relaxation's first steps, and DFT finished it. No distortion of lower symmetry was looked for, except any that an order of spins or orbitals brings, so the crystal may be unstable against one.", "The values with spin–orbit coupling rest on a further run, with no atom moved and the spins started along c. All the others leave it out.", "The hull is built from a list of measured and predicted phases of these elements, in the same method. Most of those were relaxed by a learned potential and then loosely by DFT, which in a few left the potential's cell as it was.", "In our tests the cohesive energies of 22 transition metals missed by 0.4 eV per atom on average, and a compound carries its elements' errors in proportion.", "The states at the Fermi level are averaged over about 0.1 eV.", "The formation energy is relative to hcp Hf, antiferromagnetic δ-Mn (lower in r²SCAN than its usual form) and fcc Al.", "Our list of phases has no other structure of this formula, so none was compared.", "r²SCAN can give a metal moments that are too large, or that the real one lacks, and can choose the wrong order."], "structure": {"cell": {"a": 4.144, "b": 9.777, "c": 6.523}, "sites": [["Hf", "4c", 0, 0.0742, 0.25], ["Mn", "4c", 0, 0.791, 0.25], ["Al", "8f", 0, 0.3686, 0.0525]], "relaxed_in": "r²SCAN", "before_relaxation": {"source": "a calculated one from the Alexandria database", "space_group": "Cmcm", "cell": {"a": 4.135, "b": 9.727, "c": 6.549}, "sites": [["Hf", "4c", 0, 0.0739, 0.25], ["Mn", "4c", 0, 0.7911, 0.25], ["Al", "8f", 0, 0.3664, 0.0524]]}}, "values": {"formation_energy_eV_per_atom": -0.359, "energy_above_hull_meV_per_atom": 89, "cohesive_energy_eV_per_atom": 4.55, "band_gap_eV": 0.0, "states_at_fermi_level_per_eV_per_atom": 0.26, "unenhanced_sommerfeld_coefficient_mJ_per_K2_per_mol_of_atoms": 0.61, "density_g_per_cm3": 7.22, "volume_Å3_per_atom": 16.52, "magnetic_order": "ferromagnetic", "kind_of_order_is_decided_in_this_method": true, "net_moment_μB_per_formula_unit": 2.82, "formation_energy_with_spin_orbit_eV_per_atom": -0.359, "band_gap_with_spin_orbit_eV": 0.0, "states_at_fermi_level_with_spin_orbit_per_eV_per_atom": 0.27, "dimensions_of_bonding": 3, "is_polar": false, "nearest_neighbours_Å": {"Mn–Al": 2.52, "Hf–Mn": 2.77}, "neighbours": {"Hf": "3 Mn (1 at 2.77 and 2 at 2.96 Å), 10 Al (4 at 2.92, 2 at 3.15 and 4 at 3.16 Å) and 2 Hf at 3.57 Å [2 more Mn at 3.52 Å]", "Mn": "6 Al (2 at 2.52 and 4 at 2.56 Å) and 3 Hf (1 at 2.77 and 2 at 2.96 Å)", "Al": "3 Mn (1 at 2.52 and 2 at 2.56 Å), 2 Al at 2.58 and 2.66 Å and 5 Hf (2 at 2.92, 1 at 3.15 and 2 at 3.16 Å)"}, "shortest_distances_of_other_pairs_Å": {"Mn–Mn": 3.95}, "lowest_mixture_of_other_formulas": [{"formula": "Hf2MnAl3", "space_group": "P6_3/mmc", "share_of_atoms": 0.75, "formation_energy_eV_per_atom": -0.489, "structure_is_from": "Alexandria"}, {"formula": "MnAl", "space_group": "P4/mmm", "share_of_atoms": 0.25, "formation_energy_eV_per_atom": -0.324, "structure_is_from": "the Materials Project"}], "energy_above_that_mixture_meV_per_atom": 89}, "notes_on_the_results": {"notes": ["Its electrons could fill whole bands, but these overlap the next by at least 1.43 eV."]}, "run_times": {"relaxation_and_ground_state": ["The learned potential PET-OMat, first guess at the structure, which DFT may not use (8 atoms): 7 s on 4 vCPUs (AMD EPYC).", "r²SCAN single point, 6 runs (8 atoms, spin-polarised): from 5 s (72 k-points) to 20 s (320 k-points, light settings) on 4 vCPUs (AMD EPYC), summing to 80 s.", "r²SCAN single point, 11 runs (spin-polarised): from 9 s (16 atoms, 160 k-points, light settings) to 30 s (32 atoms, 96 k-points, light settings) on 16 vCPUs, summing to 2.8 min.", "r²SCAN relaxation, 3 runs (spin-polarised): from 13 s (8 atoms, 288 k-points, 6 steps) to 18 s (8 atoms, 750 k-points, 4 steps) on 16 vCPUs, summing to 46 s.", "r²SCAN single point with band energies (8 atoms, 750 k-points, bands at 286 k-points, spin-polarised): 21 s on 16 vCPUs (Intel Xeon).", "r²SCAN single point with density of states (8 atoms, 162 k-points, 1,296-point k-mesh for the density of states, spin-polarised): 9 s on 16 vCPUs (AMD EPYC).", "r²SCAN+SOC single point with density of states (8 atoms, 162 k-points, 1,296-point k-mesh for the density of states): 62 s on 16 vCPUs (Intel Xeon).", "Together these used 88 vCPU-minutes."]}}